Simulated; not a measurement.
{"title": "Br• breaking the last Ge–Ge back bond of (*Ge)GeBr₃, on Ge(100)-(2×1), with one Br on each dimer atom (after 2 Br₂)", "sort": "a radical's attack on the last back bond", "process": "chemical etching, by neutral molecules or atoms in a vacuum, with no ions, light or solvent", "equation": "(*Ge)GeBr₃ + Br(g) → *Ge• + GeBr₄(g)", "notation": "A star marks an atom that is bound to the rest of the solid, a dot a dangling bond, and (g) one molecule or atom in the gas.", "surface": "Ge(100)-(2×1), with one Br on each dimer atom. It was made from the H-ended face, with Br in place of each H. The surface had already been through (*Ge)₂(*GeBr)GeBr + Br₂(g) → (*Ge)₂GeBr₂ + *GeBr₂. Then came (*Ge)₂GeBr₂ + Br₂(g) → (*Ge)GeBr₃ + *GeBr. Each earlier step gave the lowest such product that a search found, whatever its barrier. Br82 also leans on Ge49, at 2.8 Å, which the site's formula leaves out.", "molecules": ["Br, bromine atom"], "series": [{"series": "A radical breaks one of a surface atom's bonds (the surface: Ge(100)-(2×1), with one Br on each dimer atom; the site: 1; the bond: to *Ge (a back bond); the atom's end groups: Br₃; the atom's bonds to the solid: 1; the atom that the radical attacks: the reacting one; the earlier steps: 2 × Br₂)", "what_changes": "the etchant", "here": "Br"}, {"series": "A radical breaks one of a surface atom's bonds (the etchant: Br; the atom's end groups: Br₃; the atom's bonds to the solid: 1; the atom that the radical attacks: the reacting one; the earlier steps: 2 × Br₂; the kind of bond: one to the solid)", "what_changes": "the surface and its site", "here": "Ge(100)-(2×1), with one Br on each dimer atom; site 1; (*Ge)GeBr₃; bond to *Ge (a back bond)"}, {"series": "A radical breaks one of a surface atom's bonds (the etchant: Br; the surface: Ge(100)-(2×1), with one Br on each dimer atom; the site: 1; the atom's end groups at first: Br; the atom that the radical attacks: the reacting one; the kind of bond: one to the solid; the earlier steps' gas: Br₂)", "what_changes": "the number of earlier steps on that atom, and where an atom has unlike bonds the one that breaks", "here": "2, (*Ge)GeBr₃, bond to *Ge (a back bond)"}, {"series": "A radical breaks one of a surface atom's bonds (the etchant: X; the surface: Ge(100)-(2×1), with one X on each dimer atom; the site: 1; the bond: to *Ge (a back bond); the atom's end groups: X₃; the atom's bonds to the solid: 1; the atom that the radical attacks: the reacting one; the earlier steps: 2 × X₂)", "what_changes": "the halogen X", "here": "Br"}], "method": {"slab": "The slab was cut from the bulk crystal, with 7 atomic layers and an H-capped back. The lowest 2 layers and their H are held. For this record DFT relaxed all but the 32 held atoms of the slab's 84 (Ge₅₆H₁₆Br₁₂), in a periodic cell of 11.31 by 11.31 Å at 90° (1.28 nm²) that is 27.5 Å high.", "dft": "Plane-wave PAW DFT, with a cutoff of 510 eV (around which the plane waves fade out), a 2×2 mesh of k-points shifted from Γ by 0.5 and 0.5 of a step, Gaussian smearing of 0.01 eV and a dipole correction. Each gas is one molecule in a box, at the same cutoff. Structures were converged on r²SCAN+rVV10's own forces, to 0.03 eV/Å unless a doubt says otherwise, by our optimiser, in which a learned potential only chooses the next point. Each energy is then a single point with a search for lower electronic states, magnetic ones included. The values in HSE06-D3(BJ), rev-vdW-DF2 and RPBE are such single points on r²SCAN+rVV10's structures, and not those methods' own minima or saddles. RPBE has no dispersion term, so can put a state that dispersion binds, as it does a large adsorbed molecule, far too high.", "search": "Paths were searched with the potential PET-MAD (PET-MAD-S 1.6, learned from r²SCAN without spin), with D3(BJ) added. From 1 choice of reacting atoms it relaxed 94 poses with the bonds half made, tried to climb from 1 of them to saddles, and drove the bonds from 26 other starts, and found 1 path. The lowest paths, if any, were then tried in DFT. Each saddle has a negative curvature in DFT, and was followed down on both sides. A lower path, or another reaction altogether, may exist. Any barrier between the gas and the path's start wasn't searched for in DFT. Beside those counts, a second search from 20 new starts, with another learned potential, offered DFT one further path. Paths that begin after some other reaction were refused. That was so for 1 of the first search's tries, so another reaction may come first. The lowest product was also sought by a second search, from new starts. DFT's best path from those searches strayed from the named mechanism, with its top at -0.20 eV from the reactants apart in r²SCAN+rVV10. In a further try DFT led the etchant to the bond along 5 open lines, which PET-MAD had helped to choose. On a line, one of the etchant's atoms was held near points 0.2 Å apart while the rest relaxed roughly, and was then let go. Saddles were sought freely from the humps of any line that ended as asked. Of 5 starts, 5 gave the step's new bonds with no other change, and none took the etchant to another atom or bond. The path that is given came from that try.", "clusters": "A value “on a cluster” is the slab's in HSE06-D3(BJ), plus the named method's less HSE06-D3(BJ)'s on H17Br8Ge11, which is cut from each structure around the reacting atoms, with H on its 17 cut bonds. A gas is its own cluster. Those runs are the DFT code's, all-electron and scalar-relativistic, with the functionals in x2c-TZVPPall with added diffuse functions, and with no counterpoise correction. Whatever the cluster leaves out, such as most of a molecule's binding by dispersion, stays the hybrid's. As a test of the cut, the change from r²SCAN+rVV10 to HSE06-D3(BJ) in the barrier differs by 0.00 eV between cluster and slab, or 0% of that value.", "zero_point_terms": "They are harmonic, from the vibrations of 11 atoms at and around the reacting bonds, with all the others held.", "warnings": "The optimiser's points go through the program's interface for dynamics, which can warn of a trajectory's energy whenever the search jumps to an unrelated structure. A real change of electronic state at a given structure shows against its single point, and is then listed as a doubt."}, "known_errors": ["For five abstractions of H from silanes and germane by H or Br atoms in the gas, whose measured activation energies are 0.03 to 0.22 eV, r²SCAN+rVV10 and HSE06-D3(BJ) gave no barrier, and CCSD(T) on r²SCAN+rVV10's paths was 67% too low, so all missed our mark. The highest step of one atom's removal didn't predict the measured activation energies of eight whole etches of Si and SiO₂, and missed our mark. Three of those, all by halogens or their atoms, had a stage for which no path to a stable product was found, and the other five were off by 0.8 eV on average (about 80%).", "In a random 44 steps with a whole barrier, a harder search from another seed moved that by a mean 0.04 eV (3%), and lowered no highest saddle by over 0.05 eV, but in two it found only a barrier 0.3 or 0.5 eV (5 or 48%) higher. Of eight with a partial or stray path, it lowered one by 1.05 eV (75% of those barriers' mean). Of 11 with no barrier, it gave a saddle in one. ", "Energies are electronic ones, extrapolated to no smearing, with no zero-point, thermal or entropy terms and no spin–orbit coupling. They hold for this slab and coverage, and the slab's size wasn't varied for this case.", "A surface that earlier steps prepared may not be in its lowest form. ", "The earlier steps leave the group in a pit, where its neighbours' new atoms can press on it, and its leaving relieves that strain. ", "A radical's barrier depends on the side from which it comes, and even a harder search can miss the best side. "], "doubts": ["Semilocal DFT spreads an unpaired electron too widely, which usually lowers a radical's barriers, and can remove them.", "Spin–orbit coupling is left out. It lowers a free halogen atom more than a bound one, so energies from the gas are too low, slightly for Cl and most for I.", "Some of these results are doubtful; see the notes after them."], "reacting_bonds": {"mechanism_searched": "The radical binds to the reacting Ge atom, and the bond parts. An attack on the bond's other atom is another step.", "site_and_mechanism": "directly", "bonds_to_form": ["Ge49–Br85"], "bonds_to_break": ["Ge49–Ge42"]}, "outcome": "One saddle was found on the path. A free etchant may well be drawn to another atom first.", "values": [{"quantity": "barrier", "definition": "The energy of the saddle less that of the adsorbed complex. The path itself starts 0.04 eV above the latter, and no barrier between those two was calculated.", "eV": {"r²SCAN+rVV10": 0.5, "HSE06-D3(BJ)": 0.6, "rev-vdW-DF2": 0.35, "RPBE": 0.47, "ωB97M-V on a cluster": 0.7}, "agreement": "The slab's 3 methods with dispersion span 0.25 eV, or 50% of r²SCAN+rVV10's value.", "zero_point_term_to_add_eV": {"r²SCAN+rVV10": -0.01}}, {"quantity": "saddle's energy from the gas", "definition": "The energy of the saddle less that of the reactants apart. It's negative where the saddle lies below the gas's level.", "eV": {"r²SCAN+rVV10": 0.0, "HSE06-D3(BJ)": 0.16, "rev-vdW-DF2": -0.25, "RPBE": 0.21, "ωB97M-V on a cluster": 0.42}, "agreement": "The slab's 3 methods with dispersion disagree on the sign, and span 0.41 eV.", "zero_point_term_to_add_eV": {"r²SCAN+rVV10": 0.0}}, {"quantity": "reverse barrier", "definition": "The energy of the saddle less that of the path's end.", "eV": {"r²SCAN+rVV10": 3.88, "HSE06-D3(BJ)": 3.84, "rev-vdW-DF2": 3.5, "RPBE": 5.26, "ωB97M-V on a cluster": 4.1}, "agreement": "The slab's 3 methods with dispersion span 0.38 eV, or 10% of r²SCAN+rVV10's value.", "zero_point_term_to_add_eV": {"r²SCAN+rVV10": -0.01}}, {"quantity": "adsorption energy", "definition": "The energy of the adsorbed complex less that of the reactants apart. It's negative where the gas binds, before it reacts. Only places near the reacting sites were searched.", "eV": {"r²SCAN+rVV10": -0.5, "HSE06-D3(BJ)": -0.44, "rev-vdW-DF2": -0.61, "RPBE": -0.26, "ωB97M-V on a cluster": -0.28}, "agreement": "The slab's 3 methods with dispersion agree on the sign, and span 0.17 eV, or 34% of r²SCAN+rVV10's value. RPBE, without dispersion, has the same sign as r²SCAN+rVV10.", "zero_point_term_to_add_eV": {"r²SCAN+rVV10": 0.01}}, {"quantity": "reaction energy", "definition": "The energy of the products apart less that of the reactants apart. It's negative where the step releases energy. The surface after was relaxed from this path's end, and may not be in its lowest form.", "eV": {"r²SCAN+rVV10": -3.45, "HSE06-D3(BJ)": -3.09, "rev-vdW-DF2": -3.37, "RPBE": -5.33, "ωB97M-V on a cluster": -3.14}, "agreement": "The slab's 3 methods with dispersion agree on the sign, and span 0.36 eV, or 10% of r²SCAN+rVV10's value. RPBE, without dispersion, has the same sign as r²SCAN+rVV10.", "zero_point_term_to_add_eV": {"r²SCAN+rVV10": 0.0}}, {"quantity": "reaction energy before anything leaves", "definition": "The energy of the path's end less that of the reactants apart.", "eV": {"r²SCAN+rVV10": -3.88, "HSE06-D3(BJ)": -3.68, "rev-vdW-DF2": -3.75, "RPBE": -5.06, "ωB97M-V on a cluster": -3.67}, "agreement": "The slab's 3 methods with dispersion agree on the sign, and span 0.20 eV, or 5% of r²SCAN+rVV10's value. RPBE, without dispersion, has the same sign as r²SCAN+rVV10.", "zero_point_term_to_add_eV": {"r²SCAN+rVV10": 0.01}}, {"quantity": "desorption energy of what leaves", "definition": "The energy of the products apart less that of the path's end. It includes the surface's relaxation afterwards, and no barrier to it was searched for.", "eV": {"r²SCAN+rVV10": 0.43, "HSE06-D3(BJ)": 0.59, "rev-vdW-DF2": 0.38, "RPBE": -0.27, "ωB97M-V on a cluster": 0.54}, "agreement": "The slab's 3 methods with dispersion agree on the sign, and span 0.21 eV, or 49% of r²SCAN+rVV10's value. RPBE, without dispersion, has the opposite sign to r²SCAN+rVV10.", "zero_point_term_to_add_eV": {"r²SCAN+rVV10": -0.01}}], "rate_constants": {"about": "log₁₀ of rates in s⁻¹ over one saddle at one site, by harmonic transition-state theory. Each takes its method's energies, and r²SCAN+rVV10's quantum vibrations of the atoms that the zero-point terms cover, with those under 50 cm⁻¹ raised to that. The spread is that of the methods with dispersion. It isn't the whole error, since tunnelling, other paths, anharmonic motion and the other atoms' entropy are left out. None is given where a barrier is too low for the theory, or from a molecule that the method binds by under 3kT. They haven't been checked against measurements, and aren't rates of growth or etching.", "tables": [{"of": "From the gas over the saddle. It's for a free site and an ideal gas at 1 Torr, and holds while adsorbed molecules mostly desorb again. None is given where they would mostly fill the site.", "rates": [{"celsius": 25, "log10_per_second": {"r²SCAN+rVV10": 4.1, "HSE06-D3(BJ)": 1.3, "rev-vdW-DF2": null, "RPBE": 0.5, "ωB97M-V on a cluster": -3.1}}, {"celsius": 250, "log10_per_second": {"r²SCAN+rVV10": 4.2, "HSE06-D3(BJ)": 2.6, "rev-vdW-DF2": null, "RPBE": 2.2, "ωB97M-V on a cluster": 0.1}}, {"celsius": 600, "log10_per_second": {"r²SCAN+rVV10": 4.3, "HSE06-D3(BJ)": 3.3, "rev-vdW-DF2": null, "RPBE": 3.1, "ωB97M-V on a cluster": 1.8}}]}, {"of": "From the adsorbed complex over the saddle. The molecule can desorb instead, so this doesn't rank gases by how readily they react.", "rates": [{"celsius": 25, "log10_per_second": {"r²SCAN+rVV10": 4.3, "HSE06-D3(BJ)": 2.6, "rev-vdW-DF2": 6.8, "RPBE": 4.8, "ωB97M-V on a cluster": 0.9}, "spread_in_decades": 5.9}, {"celsius": 250, "log10_per_second": {"r²SCAN+rVV10": 7.9, "HSE06-D3(BJ)": 6.9, "rev-vdW-DF2": 9.3, "RPBE": 8.2, "ωB97M-V on a cluster": 6.0}, "spread_in_decades": 3.3}, {"celsius": 600, "log10_per_second": {"r²SCAN+rVV10": 9.8, "HSE06-D3(BJ)": 9.2, "rev-vdW-DF2": 10.7, "RPBE": 10.0, "ωB97M-V on a cluster": 8.7}, "spread_in_decades": 2.0}]}, {"of": "Backwards from the path's end over the saddle. The molecule can desorb instead, so this doesn't rank gases by how readily they react.", "rates": [{"celsius": 25, "log10_per_second": {"r²SCAN+rVV10": -53.1, "HSE06-D3(BJ)": -52.4, "rev-vdW-DF2": -46.7, "RPBE": null, "ωB97M-V on a cluster": -56.8}, "spread_in_decades": 10.1}, {"celsius": 250, "log10_per_second": {"r²SCAN+rVV10": -25.0, "HSE06-D3(BJ)": -24.6, "rev-vdW-DF2": -21.3, "RPBE": null, "ωB97M-V on a cluster": -27.0}, "spread_in_decades": 5.7}, {"celsius": 600, "log10_per_second": {"r²SCAN+rVV10": -10.0, "HSE06-D3(BJ)": -9.8, "rev-vdW-DF2": -7.8, "RPBE": null, "ωB97M-V on a cluster": -11.2}, "spread_in_decades": 3.4}]}]}, "notes": ["A separate search over sites and conformers found no product of this equation alone that lies more than 0.05 eV below this path's."], "states": {"about": "All of these are r²SCAN+rVV10's, unless a key names another method. An atom's number is its place in the cell, and a bonded neighbour is any atom within about 1.3 times the sum of the covalent radii, which at a saddle can be a mere contact. Energies count from the surface before the step, with any arriving gas far away. An imaginary wavenumber is from DFT's curvature along a direction that the optimiser's model gave, so its size is a lower limit. Bader's charges are left out where their basins were doubtful, and on a slab with covalent bonds between like atoms, where their signs can mislead. Löwdin's are on another scale, and are too positive by the electrons that their orbitals miss, as their mean shows. Atoms' moments are Hirshfeld's. A slab's gap and edges are those of the whole thin slab at its k-points, surface states and underside included, so they aren't the material's own. Those points omit Γ, so they can overstate even the slab's gap, and serve only to compare states. Where a molecule has no bound empty level, its LUMO is a state of its box. The dipole is the whole cell's, and is positive where its positive end is on top.", "in_order": [{"state": "the surface before the step", "is": "a minimum", "lengths_Å": {"Ge49–Ge42": 2.63}, "bonded_neighbours_Å": {"Ge42": "Ge50 2.49, Ge37 2.53, Ge34 2.57, Ge49 2.63", "Ge49": "Br73 2.35, Br81 2.35, Br83 2.36, Br82 2.84, Br84 2.90, Ge42 2.63"}, "loewdin_charges_e": {"Ge42": 0.05, "Ge49": 0.51, "mean of all atoms": 0.03}, "gap_eV": {"r²SCAN+rVV10": 1.1, "HSE06-D3(BJ)": 1.49}, "band_edges_from_the_vacuum_eV": {"r²SCAN+rVV10": {"highest_filled": -6.27, "lowest_empty": -5.17}, "HSE06-D3(BJ)": {"highest_filled": -6.49, "lowest_empty": -5.0}}, "dipole_e_Å": -1.02}, {"state": "the arriving gas", "is": "an atom of Br", "bonded_neighbours_Å": {"Br85": "none"}, "loewdin_charges_e": {"Br85": 0.01, "mean of all atoms": 0.01}, "moments_muB": {"molecule": 1.0, "Br85": 1.0}}, {"state": "the adsorbed complex", "is": "a minimum off the path, the lowest that was found with the gas whole, which may lie at another site", "energy_eV": -0.5, "lengths_Å": {"Br85–Br79": 2.83, "Br85–Br74": 3.43}, "bonded_neighbours_Å": {"Br74": "Ge50 2.32", "Br79": "Ge55 2.37, Br85 2.83", "Br85": "Br79 2.83"}, "loewdin_charges_e": {"Br74": -0.1, "Br79": 0.02, "Br85": -0.2, "mean of all atoms": 0.03}, "moments_muB": {"cell": 1.0, "Br85": 0.66, "Br79": 0.21}, "gap_eV": {"r²SCAN+rVV10": 0.71, "HSE06-D3(BJ)": 1.23}, "dipole_e_Å": -1.3, "other_bonds_since_the_reactants": "Br79–Br85 formed"}, {"state": "the path's start", "is": "a minimum", "energy_eV": -0.46, "lengths_Å": {"Ge49–Br85": 4.71, "Ge49–Ge42": 2.63}, "other_bonds_since_the_reactants": "Br74–Br85 formed"}, {"state": "the saddle", "is": "a saddle", "energy_eV": 0.0, "lengths_Å": {"Ge49–Br85": 3.08, "Ge49–Ge42": 2.92}, "angles_deg": {"Ge42–Ge49–Br85": 131}, "imaginary_wavenumber_per_cm": 152, "bonded_neighbours_Å": {"Ge42": "Ge50 2.50, Ge37 2.54, Ge34 2.59, Ge49 2.92", "Ge49": "Br83 2.31, Br81 2.34, Br73 2.35, Ge42 2.92", "Br85": "none"}, "loewdin_charges_e": {"Ge42": 0.01, "Ge49": 0.57, "Br85": -0.25, "mean of all atoms": 0.03}, "moments_muB": {"cell": 1.0, "Br85": 0.52, "Br74": 0.17}, "gap_eV": {"r²SCAN+rVV10": 0.24, "HSE06-D3(BJ)": 0.53}, "dipole_e_Å": -1.15}, {"state": "the path's end", "is": "a minimum", "energy_eV": -3.88, "lengths_Å": {"Ge49–Br85": 2.28, "Ge49–Ge42": 6.96}, "bonded_neighbours_Å": {"Ge42": "Ge37 2.45, Ge50 2.45, Ge34 2.46", "Ge49": "Br81 2.28, Br85 2.28, Br83 2.28, Br73 2.29", "Br85": "Ge49 2.28"}, "loewdin_charges_e": {"Ge42": 0.04, "Ge49": 0.77, "Br85": -0.13, "mean of all atoms": 0.03}, "moments_muB": {"cell": 1.0, "Ge42": 0.42}, "gap_eV": {"r²SCAN+rVV10": 0.66, "HSE06-D3(BJ)": 0.98}, "dipole_e_Å": -0.9, "other_bonds_since_the_reactants": "Ge49–Br82 and Ge49–Br84 parted"}, {"state": "the surface after the step", "is": "a minimum", "bonded_neighbours_Å": {"Ge42": "Ge37 2.44, Ge50 2.45, Ge34 2.46"}, "loewdin_charges_e": {"Ge42": 0.04, "mean of all atoms": 0.03}, "moments_muB": {"cell": 1.0, "Ge42": 0.42}, "gap_eV": {"r²SCAN+rVV10": 0.66, "HSE06-D3(BJ)": 0.97}, "band_edges_from_the_vacuum_eV": {"r²SCAN+rVV10": {"highest_filled": -5.73, "lowest_empty": -5.07}, "HSE06-D3(BJ)": {"highest_filled": -5.91, "lowest_empty": -4.94}}, "dipole_e_Å": -0.89}, {"state": "the leaving gas", "is": "a molecule of GeBr₄", "lengths_Å": {"Ge49–Br85": 2.28}, "bonded_neighbours_Å": {"Ge49": "Br81 2.28, Br73 2.28, Br85 2.28, Br83 2.28", "Br85": "Ge49 2.28"}, "loewdin_charges_e": {"Ge49": 0.79, "Br85": -0.13, "mean of all atoms": 0.05}, "homo_lumo_gap_eV": {"r²SCAN+rVV10": 4.02, "HSE06-D3(BJ)": 4.9}}]}, "structures": {"about": "Positions in Å of the reacting groups and the atoms that hold them, with the vacuum along +z. The minima and saddles are r²SCAN+rVV10's. The slab is periodic in its plane, so two bonded atoms may be printed a cell apart.", "the path's start": "Ge34 5.72 8.41 12.87; Ge37 8.43 5.69 12.62; Ge42 7.21 6.99 14.40; Ge49 6.52 6.43 16.87; Ge50 9.27 8.00 15.35; Br73 6.13 8.74 16.97; Br74 9.58 9.16 17.39; Br81 8.59 5.90 17.84; Br82 6.46 3.65 16.34; Br83 5.19 5.82 18.70; Br84 4.08 5.94 15.42; Br85 8.38 9.52 19.90", "the saddle": "Ge34 5.75 8.39 12.89; Ge37 8.42 5.71 12.63; Ge42 7.17 6.94 14.48; Ge49 6.72 6.59 17.34; Ge50 9.29 7.98 15.32; Br73 6.03 8.79 16.89; Br74 9.54 8.96 17.44; Br81 8.77 5.56 17.81; Br82 6.44 3.70 16.27; Br83 5.18 5.75 18.84; Br84 4.17 5.98 15.41; Br85 7.71 8.20 19.77", "the path's end": "Ge34 5.71 8.46 12.68; Ge37 8.47 5.65 12.49; Ge42 7.10 6.95 14.04; Ge49 6.53 4.92 20.67; Ge50 8.98 7.89 15.29; Br73 5.34 6.28 19.28; Br74 8.45 8.38 17.48; Br81 8.75 5.26 20.34; Br82 7.32 4.34 16.78; Br83 6.00 2.75 20.21; Br84 4.54 5.86 15.52; Br85 5.99 5.40 22.84"}, "notes_on_the_results": {"doubts": ["The layer is crowded, with a Br of the reacting atom 3.13 Å from another atom's, and the energies include that strain or its relief.", "By the path's end, Ge49–Br82 and Ge49–Br84 parted too. The equation doesn't show that, and the energies include it."]}, "run_times": ["r²SCAN+rVV10 relaxation, with the learned potential PET-MAD choosing the steps, 20 runs (80 to 85 atoms): 38 to 3,543 s each on 16 vCPUs (AMD EPYC, AMD EPYC 9755, Intel Xeon, Intel Xeon 6975P-C).", "r²SCAN+rVV10 single point, with a search for lower electronic states, 26 runs (80 to 85 atoms): 90 to 489 s each on 16 vCPUs (AMD EPYC, AMD EPYC 9755, Intel Xeon, Intel Xeon 6975P-C, Intel Xeon Platinum 8488C).", "search for the lowest product with the learned potential PET-MAD and D3(BJ), 3 runs (82 to 85 atoms): 103 to 289 s each on 16 vCPUs (AMD EPYC, Intel Xeon).", "r²SCAN+rVV10 relaxation of a molecule in the DFT code, with the learned potential PET-MAD choosing the steps, 5 runs (1 to 5 atoms): 9 to 67 s each on 8 vCPUs (AMD EPYC, AMD EPYC 9755, Intel Xeon).", "r²SCAN+rVV10 single point of a molecule in the DFT code, with a search for lower electronic states, 5 runs (1 to 5 atoms): 12 to 76 s each on 8 vCPUs (AMD EPYC, AMD EPYC 9755, Intel Xeon).", "relaxations with the learned potential PET-MAD and D3(BJ) (84 atoms): 225 s on 8 vCPUs (AMD EPYC).", "search for the step's paths with the learned potential PET-MAD and D3(BJ) (85 atoms): 3,460 s on 16 vCPUs (Intel Xeon).", "starts for a second search with the learned potential PET-MAD and D3(BJ) (85 atoms): 320 s on 8 vCPUs (AMD EPYC).", "searches for saddles and their ends with a learned potential, and not DFT (85 atoms): 78 s on one shared H100.", "single points on a second search's paths with the learned potential PET-MAD and D3(BJ) (85 atoms): 57 s on 4 vCPUs (Intel Xeon).", "r²SCAN+rVV10 search for saddles and their ends in the DFT code, with the learned potential PET-MAD choosing the steps (85 atoms): 11,535 s on 16 vCPUs (Intel Xeon).", "first guesses at the step's saddles with the learned potential PET-MAD and D3(BJ) (85 atoms): 324 s on 16 vCPUs (Intel Xeon).", "relaxations with a learned potential, and not DFT (80 atoms): 13 s on one shared H100.", "checks of the proposed structures with the learned potential PET-MAD and D3(BJ) (85 atoms): 37 s on 8 vCPUs (Intel Xeon).", "rev-vdW-DF2 single point, with a search for lower electronic states, 3 runs (80 to 84 atoms): 195 to 543 s each on 16 vCPUs (AMD EPYC 9755, Intel Xeon).", "RPBE single point, with a search for lower electronic states, 3 runs (80 to 84 atoms): 136 to 225 s each on 16 vCPUs (AMD EPYC 9755, Intel Xeon).", "HSE06-D3(BJ) single point, with a search for lower electronic states, 3 runs (80 to 84 atoms): 23 to 28 s each on one H100.", "rev-vdW-DF2 single point of a molecule in the DFT code, with a search for lower electronic states, 2 runs (1 to 5 atoms): 54 to 55 s each on 8 vCPUs (AMD EPYC, Intel Xeon).", "RPBE single point of a molecule in the DFT code, with a search for lower electronic states, 2 runs (1 to 5 atoms): 26 to 29 s each on 8 vCPUs (AMD EPYC, Intel Xeon).", "HSE06-D3(BJ) single point of a molecule in the DFT code, with a search for lower electronic states, 2 runs (1 to 5 atoms): 24 to 79 s each on 8 vCPUs (AMD EPYC, Intel Xeon).", "rev-vdW-DF2 single points on 4 structures in the DFT code, with a search for lower electronic states, 2 runs (85 atoms): 1,038 to 1,187 s each on 16 vCPUs (AMD EPYC 9755).", "RPBE single points on 4 structures in the DFT code, with a search for lower electronic states, 2 runs (85 atoms): 817 to 1,035 s each on 16 vCPUs (AMD EPYC 9755, Intel Xeon).", "HSE06-D3(BJ) single points on 4 structures in the DFT code, with a search for lower electronic states, 2 runs (85 atoms): 107 to 114 s each on one H100.", "r²SCAN+rVV10 force constants by finite differences in the DFT code, 10 runs (80 to 85 atoms): 1,662 to 4,151 s each on 16 vCPUs (AMD EPYC 9755, Intel Xeon, Intel Xeon 6975P-C).", "r²SCAN+rVV10 force constants by finite differences in the DFT code, 2 runs (1 to 5 atoms): 67 to 158 s each on 8 vCPUs (AMD EPYC, Intel Xeon).", "search for open lines to the bond with the learned potential PET-MAD and D3(BJ) (85 atoms): 422 s on 16 vCPUs (Intel Xeon).", "r²SCAN+rVV10 search for a direct attack in the DFT code, with the learned potential PET-MAD choosing the steps, 5 runs (85 atoms): 2,978 to 6,317 s each on 16 vCPUs (AMD EPYC, Intel Xeon).", "single points of a molecule or a capped cluster in HSE06-D3(BJ), ωB97M-V, r²SCAN+rVV10, in a triple-zeta basis, in the DFT code, 5 runs (31 to 36 atoms): 84 to 749 s each on 16 vCPUs (AMD EPYC 9755, Intel Xeon 6975P-C).", "single points of a molecule or a capped cluster in HSE06-D3(BJ), ωB97M-V, r²SCAN+rVV10, in a triple-zeta basis, in the DFT code, 2 runs (1 to 5 atoms): 3 to 13 s each on 8 vCPUs (AMD EPYC, AMD EPYC 9755)."]}